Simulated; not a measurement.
{"formula": "Y3In", "space_group": "Pm-3m", "property": "plasma frequency and Fermi velocity", "method": {"name": "r²SCAN", "program": "The DFT code and BoltzTraP2 26.3.1", "known_error": "In our tests on 28 metals, its plasma frequencies missed the measured ones by 13% in the median and were mostly too high, most of all in the magnets Fe and FeSn, at 1.7 and 2.6 times the measured."}, "notes": ["BoltzTraP2 interpolated the bands from 182 irreducible k-points. The sums over the Fermi surface are at 300 K, without spin–orbit coupling. The plasma frequency is Drude's, unscreened. All electrons are taken to have one mean free path λ, which isn't calculated. Correlations that make electrons heavier are left out.", "These are the figures of the magnetic order that is given, and can change much with that order.", "The remaining notes are on the crystal's structure and ground state.", "r²SCAN can give a metal moments that are too large, or that the real one lacks, and can choose the wrong order."], "caution": "The crystal's structure or ground state is in some doubt; see the notes after the results.", "values": {"plasma_frequency_eV": 2.63, "rms_fermi_velocity_1e5_m_per_s": 3.37, "resistivity_times_mean_free_path_1e-16_ohm_m2": 27.2, "spin_polarisation_of_current_percent": 17}, "structure": {"cell": {"a": 4.876}, "sites": [["Y", "3c", 0, 0.5, 0.5], ["In", "1a", 0, 0, 0]], "relaxed_in": "r²SCAN", "starting_structure": "a calculated one from the Alexandria database"}, "ground_state": {"method": "r²SCAN", "program": "dft", "energy_above_hull_meV_per_atom": 30, "magnetic_order": "ferromagnetic"}, "notes_on_the_results": {"notes": ["The mean plasma frequency is 2.01 eV for the majority spin and 1.69 eV for the minority spin, which add in squares. In these sums the two spins have 0.52 and 0.16 states per eV and atom, with root-mean-square velocities of 2.94 and 4.51 × 10⁵ m/s. With one relaxation time, the current's spin polarisation is 17%, in favour of the majority spin.", "The remaining notes are on the crystal's structure and ground state.", "Another structure of this formula, one from the Materials Project in space group P6_3/mmc, lies 9 meV per atom below the crystal."]}, "run_times": {"this_property": ["r²SCAN single point with band energies, 2 runs (4 atoms, 2,048 k-points, spin-polarised): 18 s (bands at 85 k-points) and 37 s (bands at 40 k-points) on 4 vCPUs.", "r²SCAN single point with band energies, 3 runs (4 atoms, 2,048 k-points, spin-polarised): from 6 s (bands at 320 k-points) to 16 s (bands at 182 k-points) on 16 vCPUs, summing to 29 s.", "BoltzTraP2, band interpolation and Boltzmann transport, 3 runs (4 atoms, 9 bands): from 4 s (40 irreducible k-points) to 5 s (182 irreducible k-points) on 4 vCPUs, summing to 13 s.", "Together these used 12 vCPU-minutes."]}}